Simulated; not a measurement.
{"formula": "SrS2O7", "space_group": "P-1", "property": "band gap under pressure", "method": {"name": "r²SCAN, from cells of slightly less and more volume with the shape and atoms relaxed, at 0 K", "program": "dft", "known_error": "In our tests of r²SCAN on nine mostly stiff crystals without moments, the gap's dE/d ln V was on average 1.0 eV from the measured one and its dE/dP 7 meV per GPa, though a soft crystal's error per GPa can be many times that."}, "notes": ["The remaining notes are on the crystal's structure and ground state.", "The gap in r²SCAN is typically 20 to 30% too narrow, by our tests."], "caution": "Some of these results are doubtful; see the notes after them.", "values": {"gap_slope_with_pressure_meV_per_GPa": null, "gap_slope_with_log_volume_eV": null, "least_direct_gap_slope_with_log_volume_eV": null, "hydrostatic_bulk_modulus_GPa": null}, "structure": {"cell": {"a": 5.542, "b": 7.751, "c": 9.45, "alpha": 93.94, "beta": 97.18, "gamma": 109.27}, "sites": [["Sr", "1a", 0, 0, 0], ["Sr", "1h", 0.5, 0.5, 0.5], ["S", "2i", 0.0018, 0.6485, 0.2661], ["S", "2i", 0.3262, 0.7289, 0.8148], ["O", "2i", 0.0764, 0.7949, 0.1769], ["O", "2i", 0.1439, 0.3187, 0.6245], ["O", "2i", 0.122, 0.8065, 0.8165], ["O", "2i", 0.2072, 0.5814, 0.3176], ["O", "2i", 0.2034, 0.5169, 0.8519], ["O", "2i", 0.407, 0.7169, 0.6756], ["O", "2i", 0.4637, 0.1958, 0.0665]], "relaxed_in": "r²SCAN", "starting_structure": "a guess, made by putting other elements into another crystal's structure, and relaxing or resizing it with learned potentials"}, "ground_state": {"method": "r²SCAN", "program": "dft", "energy_above_hull_meV_per_atom": 16, "band_gap_eV": 6.36, "magnetic_order": "none"}, "notes_on_the_results": {"notes": ["Under pressure the structure rearranges, with atoms moving by up to 0.15 Å, so the numbers that follow may be far off, and don't count as results. With 2% less and more volume (steps of 0.02 in ln V), and the shape and atoms relaxed, the pressure changes by +0.05 and −0.18 GPa, which is a bulk modulus of 5.8 GPa. Each 1% of volume changes a by 0.23%, b by −0.05% and c by 0.33%, and the angles too. The r²SCAN gap changes by −6 meV when squeezed and by −14 meV when stretched. Those make no single slope. The squeezed side alone gives a dE/d ln V of 0.30 eV and the stretched side −0.71, and neither counts as a result. The least direct gap changes by −4 meV when squeezed and by −14 meV when stretched. Those make no single slope. The squeezed side alone gives a dE/d ln V of 0.20 eV and the stretched side −0.71, and neither counts as a result."]}, "run_times": {"this_property": ["r²SCAN relaxation in a fixed cell, 11 runs (20 atoms, 112 k-points): from 17 s (1 step) to 70 s (7 steps) on 16 vCPUs (AMD EPYC), summing to 9.0 min.", "r²SCAN single point with band energies, 3 runs (20 atoms, 24 k-points, bands at 67 k-points): 11 to 13 s each on 16 vCPUs (AMD EPYC), summing to 36 s.", "Together these used 2.6 vCPU-hours."]}}